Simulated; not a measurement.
{"title": "CF₄ breaking the last Si–O back bond of (*O)SiF₃, on amorphous SiO₂ with 4.1 F per nm² (after 1 HF), at site 2", "sort": "cleavage of the last back bond", "process": "chemical etching, by neutral molecules or atoms in a vacuum, with no ions, light or solvent", "equation": "(*O)SiF₃ + CF₄(g) → *OCF₃ + SiF₄(g)", "notation": "A star marks an atom that is bound to the rest of the solid, a dot a dangling bond, and (g) one molecule or atom in the gas.", "surface": "amorphous SiO₂ with 4.1 F per nm². The surface had already been through (*O)₂SiF₂ + HF(g) → (*O)SiF₃ + *OH. Each earlier step gave the lowest such product that a search found, whatever its barrier. The values are those of this slab's site 2 alone, and a glass's other sites can differ widely, even with the same formula.", "molecules": ["CF₄, carbon tetrafluoride"], "series": [{"series": "A molecule breaks one of a surface atom's bonds (the proton's relay: none; the surface: amorphous SiO₂ with 4.1 F per nm²; the site: 2; the bond: to *O (a back bond); the atom's end groups: F₃; the atom's bonds to the solid: 1; the earlier steps: 1 × HF)", "what_changes": "the etchant", "here": "CF₄"}, {"series": "A molecule breaks one of a surface atom's bonds (the etchant: CF₄; the proton's relay: none; the atom's end groups: F₃; the atom's bonds to the solid: 1; the earlier steps: 1 × HF; the kind of bond: one to the solid)", "what_changes": "the surface and its site", "here": "amorphous SiO₂ with 4.1 F per nm²; site 2; (*O)SiF₃; bond to *O (a back bond)"}, {"series": "A molecule breaks one of a surface atom's bonds (the etchant: CF₄; the proton's relay: none; the surface: amorphous SiO₂ with 4.1 F per nm²; the site: 2; the atom's end groups at first: F₂; the kind of bond: one to the solid; the earlier steps' gas: HF)", "what_changes": "the number of earlier steps on that atom", "here": "1, (*O)SiF₃, bond to *O (a back bond)"}], "method": {"slab": "The slab was cut from a glass that the learned potential PET-MAD-S 1.6 quenched from the melt, and that r²SCAN+rVV10 relaxed to zero stress. Its lower part is held, and the cut bonds there are capped with H or OH. That potential chose which silanols to condense, and annealed the top, and r²SCAN+rVV10 then chose among several forms. F took the place of every silanol's OH, and one Si bears two. For this record DFT relaxed all but the 34 held atoms of the slab's 97 (Si₂₉H₇O₅₄F₇), in a periodic cell of 12.05 by 12.04 Å at 91° (1.45 nm²) that is 27.5 Å high. The cell's sides and the held atoms' places were set beforehand, with our DFT code, another plane-wave PAW code.", "dft": "Plane-wave PAW DFT in VASP 6.6.1, with a cutoff of 500 eV, the Γ point alone, Gaussian smearing of 0.01 eV and a dipole correction. Each gas is one molecule in a box, at the same cutoff. The PAW datasets are VASP's C_GW_new, F_GW_new, H_GW, O_GW_new and Si, whose projectors are applied in real space on slabs. Structures were converged on r²SCAN+rVV10's own forces, to 0.03 eV/Å unless a doubt says otherwise, by our optimiser, in which a learned potential only chooses the next point. Each energy is then a single point from a fresh start, with its total moment held at a whole number. Where a closed shell on a slab had orbitals that polarise easily, or a narrow gap, a start with opposed moments was tried too, and a triplet if that won, if the gap was narrow or, in r²SCAN+rVV10, if one atom had filled and empty levels close together. A molecule with a small gap was tried at other total moments. Other methods began from r²SCAN+rVV10's moments, and on a slab kept an open shell's total. The lowest state is given, and that search can miss a lower one. The values in HSE06-D3(BJ), rev-vdW-DF2 and RPBE are such single points on r²SCAN+rVV10's structures, and not those methods' own minima or saddles. RPBE has no dispersion term, so can put a state that dispersion binds, as it does a large adsorbed molecule, far too high. Short launches in RPBE start each run, seed its spins, and print the charges of r²SCAN+rVV10's orbitals, which they then hold still. Their energies and forces, of which VASP can warn, aren't used. HSE06's exact exchange is on VASP's coarser grid (PRECFOCK = Fast), which by an estimate puts about 1% of such cases off by 0.02 to 0.05 eV, or over 10% of a small value.", "search": "Paths were searched with the potential PET-MAD (PET-MAD-S 1.6, learned from r²SCAN without spin), with D3(BJ) added. From 1 choice of reacting atoms it relaxed 135 poses with the bonds half made, tried to climb from 17 of them to saddles, and drove the bonds from 10 other starts, and found 11 paths, repeats included. 4 of the lowest paths were then tried in DFT. The record gives one that runs downhill from the gas if there is one, and otherwise the lowest, preferring those without side reactions. Each saddle has a negative curvature in DFT, and was followed down on both sides. A lower path, or another reaction altogether, may exist. Any barrier between the gas and the path's start wasn't searched for in DFT. Beside those counts, a second search from 38 new starts, with another learned potential, offered DFT two further paths. The lowest product was also sought by a second search, from new starts.", "clusters": "A value “on a cluster” is the slab's in HSE06-D3(BJ), plus the named method's less HSE06-D3(BJ)'s on CH3F7OSi2, which is cut from each structure around the reacting atoms, with H on its 3 cut bonds. A gas is its own cluster. Those runs are PySCF's, all-electron and scalar-relativistic (X2C), with density fitting and no counterpoise correction. The functionals are in x2c-TZVPPall with added diffuse functions, and the VV10 and rVV10 terms are evaluated on densities that were converged without them. CCSD(T) is on restricted Hartree–Fock orbitals in x2c-TZVPPall, with a frozen core, and without the empty natural orbitals that MP2 and HSE06 hardly fill. MP2 adds those orbitals and the step to x2c-QZVPPall with diffuse functions, without extrapolating. Whatever the cluster leaves out, such as most of a molecule's binding by dispersion, stays the hybrid's. As a test of the cut, the change from r²SCAN+rVV10 to HSE06-D3(BJ) in the barrier differs by 0.07 eV between cluster and slab, or 2% of that value. In six steps of deposition, ωB97M-V's values on a cluster lay a mean 0.07 eV (6%) from its values on the whole slab in our DFT code, mostly binding more, and 0.19 eV (25%) for one adsorption.", "zero_point_terms": "They are harmonic, from the vibrations of 11 atoms at and around the reacting bonds, with all the others held. DFT's are from central differences of 0.03 Å, which soften the turning of an X–H, so that a free H₂'s or HF's reads up to about 200i cm⁻¹. "}, "known_errors": ["Where 17 saddles from the same search were set against experiments, mostly for small molecules on silicon and metals, r²SCAN+rVV10's energy from the gas was off by 0.38 eV on average (70% of their mean size), and too low in 16. Against seven measured activation energies of eliminations from silanes, halodisilanes and germanes in the gas, r²SCAN+rVV10 with zero-point terms was off by 0.18 eV on average (8%), and missed our mark on the changes between like reactions (0.28 eV off, or about 100% of their mean size). On those molecules ωB97M-V (7%) and CCSD(T) (5%) met our marks. The highest step of one atom's removal didn't predict the measured activation energies of eight whole etches of Si and SiO₂, and missed our mark. Three of those, all by halogens or their atoms, had a stage for which no path to a stable product was found, and the other five were off by 0.8 eV on average (about 80%). These checks, and any counts of repeated searches, are from calculations in our DFT code, another code. The quickest 26 of 28 steps that were searched afresh in both codes had the same sort of outcome, though in one a search found only a part of the path. Their r²SCAN+rVV10 barriers and other energies differed by a mean 0.018 eV (under 2%), and by at most 0.05 eV but for two reaction energies (0.13 and 0.28 eV), whose searches probably found different products. The other 2 weren't compared.", "In a random 44 steps with a whole barrier, a harder search from another seed moved that by a mean 0.04 eV (3%), and lowered no highest saddle by over 0.05 eV, but in two it found only a barrier 0.3 or 0.5 eV (5 or 48%) higher. Of eight with a partial or stray path, it lowered one by 1.05 eV (75% of those barriers' mean). Of 11 with no barrier, it gave a saddle in one. ", "Energies are electronic ones, extrapolated to no smearing, with no zero-point, thermal or entropy terms and no spin–orbit coupling. They hold for this slab and coverage, and the slab's size wasn't varied for this case.", "A surface that earlier steps prepared may not be in its lowest form. "], "reacting_bonds": {"mechanism_searched": "The reacting Si atom gains F, and the O atom from which it parts gains CF₃.", "site_and_mechanism": "directly", "bonds_to_form": ["Si72–F99", "O70–C98"], "bonds_to_break": ["F99–C98", "Si72–O70"]}, "outcome": "One saddle was found on the path.", "values": [{"quantity": "barrier", "definition": "The energy of the saddle less that of the path's start.", "eV": {"r²SCAN+rVV10": 2.95, "CCSD(T) on a cluster": 3.37, "HSE06-D3(BJ)": 3.31, "rev-vdW-DF2": 2.98, "RPBE": 3.63, "ωB97M-V on a cluster": 3.2}, "agreement": "The slab's 3 methods with dispersion span 0.36 eV, or 12% of r²SCAN+rVV10's value.", "zero_point_term_to_add_eV": {"r²SCAN+rVV10": -0.01}}, {"quantity": "saddle's energy from the gas", "definition": "The energy of the saddle less that of the reactants apart. It's negative where the saddle lies below the gas's level.", "eV": {"r²SCAN+rVV10": 2.74, "CCSD(T) on a cluster": 3.25, "HSE06-D3(BJ)": 3.21, "rev-vdW-DF2": 2.85, "RPBE": 3.8, "ωB97M-V on a cluster": 3.07}, "agreement": "The slab's 3 methods with dispersion agree on the sign, and span 0.47 eV, or 17% of r²SCAN+rVV10's value. RPBE, without dispersion, has the same sign as r²SCAN+rVV10.", "zero_point_term_to_add_eV": {"r²SCAN+rVV10": 0.01}}, {"quantity": "reverse barrier", "definition": "The energy of the saddle less that of the path's end.", "eV": {"r²SCAN+rVV10": 3.14, "CCSD(T) on a cluster": 3.47, "HSE06-D3(BJ)": 3.37, "rev-vdW-DF2": 3.1, "RPBE": 3.45, "ωB97M-V on a cluster": 3.28}, "agreement": "The slab's 3 methods with dispersion span 0.27 eV, or 9% of r²SCAN+rVV10's value.", "zero_point_term_to_add_eV": {"r²SCAN+rVV10": -0.01}}, {"quantity": "largest rise", "definition": "Each method's own largest rise from one state to a later one, between the reactants and the products, among the states that it calculated. In r²SCAN+rVV10 it's from the path's start to the saddle.", "eV": {"r²SCAN+rVV10": 2.95, "CCSD(T) on a cluster": 3.37, "HSE06-D3(BJ)": 3.31, "rev-vdW-DF2": 2.98, "RPBE": 3.8, "ωB97M-V on a cluster": 3.2}, "agreement": "The slab's 3 methods with dispersion span 0.36 eV, or 12% of r²SCAN+rVV10's value.", "zero_point_term_to_add_eV": {"r²SCAN+rVV10": -0.01}}, {"quantity": "adsorption energy", "definition": "The energy of the path's start less that of the reactants apart. It's negative where the gas binds, before it reacts. Only places near the reacting sites were searched.", "eV": {"r²SCAN+rVV10": -0.21, "CCSD(T) on a cluster": -0.12, "HSE06-D3(BJ)": -0.11, "rev-vdW-DF2": -0.13, "RPBE": 0.17, "ωB97M-V on a cluster": -0.13}, "agreement": "The slab's 3 methods with dispersion agree on the sign, and span 0.10 eV, or 48% of r²SCAN+rVV10's value. RPBE, without dispersion, has the opposite sign to r²SCAN+rVV10.", "zero_point_term_to_add_eV": {"r²SCAN+rVV10": 0.02}}, {"quantity": "reaction energy", "definition": "The energy of the products apart less that of the reactants apart. It's negative where the step releases energy. The surface after was relaxed from this path's end, and may not be in its lowest form.", "eV": {"r²SCAN+rVV10": -0.02, "CCSD(T) on a cluster": 0.07, "HSE06-D3(BJ)": 0.13, "rev-vdW-DF2": -0.02, "RPBE": -0.05, "ωB97M-V on a cluster": 0.09}, "agreement": "The slab's 3 methods with dispersion lie on both sides of zero, and span 0.15 eV.", "zero_point_term_to_add_eV": {"r²SCAN+rVV10": -0.01}}, {"quantity": "reaction energy before anything leaves", "definition": "The energy of the path's end less that of the reactants apart.", "eV": {"r²SCAN+rVV10": -0.4, "CCSD(T) on a cluster": -0.22, "HSE06-D3(BJ)": -0.17, "rev-vdW-DF2": -0.25, "RPBE": 0.36, "ωB97M-V on a cluster": -0.21}, "agreement": "The slab's 3 methods with dispersion agree on the sign, and span 0.23 eV, or 58% of r²SCAN+rVV10's value. RPBE, without dispersion, has the opposite sign to r²SCAN+rVV10.", "zero_point_term_to_add_eV": {"r²SCAN+rVV10": 0.02}}, {"quantity": "desorption energy of what leaves", "definition": "The energy of the products apart less that of the path's end. It includes the surface's relaxation afterwards, and no barrier to it was searched for.", "eV": {"r²SCAN+rVV10": 0.38, "CCSD(T) on a cluster": 0.29, "HSE06-D3(BJ)": 0.3, "rev-vdW-DF2": 0.23, "RPBE": -0.4, "ωB97M-V on a cluster": 0.31}, "agreement": "The slab's 3 methods with dispersion agree on the sign, and span 0.15 eV, or 39% of r²SCAN+rVV10's value. RPBE, without dispersion, has the opposite sign to r²SCAN+rVV10.", "zero_point_term_to_add_eV": {"r²SCAN+rVV10": -0.03}}], "rate_constants": {"about": "log₁₀ of rates in s⁻¹ over one saddle at one site, by harmonic transition-state theory. Each takes its method's energies, and r²SCAN+rVV10's quantum vibrations of the atoms that the zero-point terms cover, with those under 50 cm⁻¹ raised to that. The spread is that of the methods with dispersion. It isn't the whole error, since tunnelling, other paths, anharmonic motion and the other atoms' entropy are left out. None is given where a barrier is too low for the theory, or from a molecule that the method binds by under 3kT. They haven't been checked against measurements, and aren't rates of growth or etching.", "tables": [{"of": "From the gas over the saddle. It's for a free site and an ideal gas at 1 Torr, and holds while adsorbed molecules mostly desorb again. None is given where they would mostly fill the site.", "rates": [{"celsius": 25, "log10_per_second": {"r²SCAN+rVV10": -45.8, "CCSD(T) on a cluster": -54.5, "HSE06-D3(BJ)": -53.8, "rev-vdW-DF2": -47.7, "RPBE": -63.8, "ωB97M-V on a cluster": -51.4}, "spread_in_decades": 8.7}, {"celsius": 250, "log10_per_second": {"r²SCAN+rVV10": -25.5, "CCSD(T) on a cluster": -30.5, "HSE06-D3(BJ)": -30.1, "rev-vdW-DF2": -26.6, "RPBE": -35.8, "ωB97M-V on a cluster": -28.7}, "spread_in_decades": 5.0}, {"celsius": 600, "log10_per_second": {"r²SCAN+rVV10": -14.5, "CCSD(T) on a cluster": -17.5, "HSE06-D3(BJ)": -17.3, "rev-vdW-DF2": -15.2, "RPBE": -20.7, "ωB97M-V on a cluster": -16.4}, "spread_in_decades": 3.0}]}, {"of": "From the path's start over the saddle. The molecule can desorb instead, so this doesn't rank gases by how readily they react.", "rates": [{"celsius": 25, "log10_per_second": {"r²SCAN+rVV10": -38.3, "CCSD(T) on a cluster": -45.3, "HSE06-D3(BJ)": -44.5, "rev-vdW-DF2": -38.9, "RPBE": null, "ωB97M-V on a cluster": -42.5}, "spread_in_decades": 7.0}, {"celsius": 250, "log10_per_second": {"r²SCAN+rVV10": -17.0, "CCSD(T) on a cluster": null, "HSE06-D3(BJ)": null, "rev-vdW-DF2": null, "RPBE": null, "ωB97M-V on a cluster": null}}]}, {"of": "Backwards from the path's end over the saddle. The molecule can desorb instead, so this doesn't rank gases by how readily they react.", "rates": [{"celsius": 25, "log10_per_second": {"r²SCAN+rVV10": -41.0, "CCSD(T) on a cluster": -46.6, "HSE06-D3(BJ)": -45.0, "rev-vdW-DF2": -40.4, "RPBE": null, "ωB97M-V on a cluster": -43.4}, "spread_in_decades": 6.2}, {"celsius": 250, "log10_per_second": {"r²SCAN+rVV10": -18.2, "CCSD(T) on a cluster": -21.4, "HSE06-D3(BJ)": -20.5, "rev-vdW-DF2": -17.9, "RPBE": null, "ωB97M-V on a cluster": -19.6}, "spread_in_decades": 3.5}, {"celsius": 600, "log10_per_second": {"r²SCAN+rVV10": -6.1, "CCSD(T) on a cluster": -8.0, "HSE06-D3(BJ)": -7.5, "rev-vdW-DF2": null, "RPBE": null, "ωB97M-V on a cluster": -6.9}}]}]}, "notes": ["A separate search over sites and conformers found no product of this equation alone that lies more than 0.05 eV below this path's."], "states": {"about": "All of these are r²SCAN+rVV10's, unless a key names another method. An atom's number is its place in the cell, and a bonded neighbour is any atom within about 1.3 times the sum of the covalent radii, which at a saddle can be a mere contact. Energies count from the surface before the step, with any arriving gas far away. An imaginary wavenumber is from DFT's curvature along a direction that the optimiser's model gave, so its size is roughly a lower limit. Stiff vibrations are the harmonic ones above 1300 cm⁻¹, of the atoms around the reacting bonds alone. A slab's gap and edges are those of the whole thin slab at its k-points, surface states and underside included, so they aren't the material's own. Where a molecule has no bound empty level, its LUMO is a state of its box. The dipole is the whole cell's, and is positive where its positive end is on top. Bader's charges are from VASP's smooth valence density, in basins that critic2 found, and in tests lay up to 0.23 e from those of our DFT code (about 6% of Si's, and 10% of H's). ", "in_order": [{"state": "the surface before the step", "is": "a minimum", "lengths_Å": {"Si72–O70": 1.61}, "bonded_neighbours_Å": {"O70": "Si79 1.60, Si72 1.61", "Si72": "F96 1.56, F93 1.57, F92 1.57, O70 1.61"}, "bader_charges_e": {"O70": -1.61, "Si72": 3.28}, "gap_eV": {"r²SCAN+rVV10": 6.46, "HSE06-D3(BJ)": 7.63}, "band_edges_from_the_vacuum_eV": {"r²SCAN+rVV10": {"highest_filled": -8.87, "lowest_empty": -2.41}, "HSE06-D3(BJ)": {"highest_filled": -9.85, "lowest_empty": -2.22}}, "dipole_e_Å": -0.9, "angles_deg": {"Si72–O70–Si79": 138}}, {"state": "the arriving gas", "is": "a molecule of CF₄", "lengths_Å": {"F99–C98": 1.32}, "bonded_neighbours_Å": {"C98": "F101 1.32, F102 1.32, F99 1.32, F100 1.32", "F99": "C98 1.32"}, "bader_charges_e": {"C98": 2.64, "F99": -0.66}, "homo_lumo_gap_eV": {"r²SCAN+rVV10": 10.78, "HSE06-D3(BJ)": 11.86}}, {"state": "the path's start", "is": "a minimum", "energy_eV": -0.21, "lengths_Å": {"Si72–F99": 4.27, "O70–C98": 3.37, "F99–C98": 1.32, "Si72–O70": 1.61}, "bonded_neighbours_Å": {"O70": "Si79 1.60, Si72 1.61", "Si72": "F96 1.56, F93 1.57, F92 1.57, O70 1.61", "C98": "F100 1.32, F99 1.32, F101 1.33, F102 1.33", "F99": "C98 1.32"}, "bader_charges_e": {"O70": -1.61, "Si72": 3.28, "C98": 2.63, "F99": -0.66, "sum over the atoms from the gas": -0.01}, "gap_eV": {"r²SCAN+rVV10": 6.48, "HSE06-D3(BJ)": 7.63}, "dipole_e_Å": -0.9}, {"state": "the saddle", "is": "a saddle", "energy_eV": 2.74, "lengths_Å": {"Si72–F99": 1.7, "O70–C98": 2.45, "F99–C98": 2.41, "Si72–O70": 1.71}, "angles_deg": {"C98–F99–Si72": 103, "O70–Si72–F99": 85, "F99–C98–O70": 57, "Si72–O70–C98": 101}, "stiff_vibrations_per_cm": [1556, 1636], "bonded_neighbours_Å": {"O70": "Si79 1.60, Si72 1.71", "Si72": "F93 1.60, F96 1.60, F92 1.67, F99 1.70, O70 1.71", "C98": "F101 1.24, F100 1.25, F102 1.25", "F99": "Si72 1.70"}, "bader_charges_e": {"O70": -1.58, "Si72": 3.3, "C98": 2.66, "F99": -0.83}, "gap_eV": {"r²SCAN+rVV10": 2.83, "HSE06-D3(BJ)": 4.14}, "dipole_e_Å": -0.51}, {"state": "the path's end", "is": "a minimum", "energy_eV": -0.4, "lengths_Å": {"Si72–F99": 1.56, "O70–C98": 1.34, "F99–C98": 3.75, "Si72–O70": 3.28}, "bonded_neighbours_Å": {"O70": "C98 1.34, Si79 1.63", "Si72": "F96 1.56, F99 1.56, F93 1.56, F92 1.57", "C98": "F101 1.32, F100 1.33, F102 1.37, O70 1.34", "F99": "Si72 1.56"}, "bader_charges_e": {"O70": -1.4, "Si72": 3.29, "C98": 2.55, "F99": -0.82}, "gap_eV": {"r²SCAN+rVV10": 6.49, "HSE06-D3(BJ)": 7.64}, "dipole_e_Å": -0.9}, {"state": "the surface after the step", "is": "a minimum", "lengths_Å": {"O70–C98": 1.35}, "bonded_neighbours_Å": {"O70": "C98 1.35, Si79 1.63", "C98": "F101 1.32, F100 1.34, F102 1.37, O70 1.35"}, "bader_charges_e": {"O70": -1.39, "C98": 2.54}, "gap_eV": {"r²SCAN+rVV10": 6.49, "HSE06-D3(BJ)": 7.64}, "band_edges_from_the_vacuum_eV": {"r²SCAN+rVV10": {"highest_filled": -8.86, "lowest_empty": -2.37}, "HSE06-D3(BJ)": {"highest_filled": -9.84, "lowest_empty": -2.2}}, "dipole_e_Å": -0.89}, {"state": "the leaving gas", "is": "a molecule of SiF₄", "lengths_Å": {"Si72–F99": 1.56}, "bonded_neighbours_Å": {"Si72": "F96 1.56, F93 1.56, F92 1.56, F99 1.56", "F99": "Si72 1.56"}, "bader_charges_e": {"Si72": 3.3, "F99": -0.82}, "homo_lumo_gap_eV": {"r²SCAN+rVV10": 10.5, "HSE06-D3(BJ)": 11.51}}]}, "structures": {"about": "Positions in Å of the reacting groups and the atoms that hold them, with the vacuum along +z. The minima and saddles are r²SCAN+rVV10's. The slab is periodic in its plane, so two bonded atoms may be printed a cell apart.", "the path's start": "O70 9.95 6.30 15.38; Si72 8.78 7.37 15.67; Si79 11.51 6.32 15.00; F92 8.75 8.43 14.50; F93 9.09 8.14 17.00; F96 7.39 6.69 15.81; C98 9.75 4.00 17.83; F99 10.81 4.67 18.28; F100 9.46 3.02 18.66; F101 8.72 4.83 17.73; F102 10.03 3.50 16.63", "the saddle": "O70 9.89 6.62 15.44; Si72 8.99 8.06 15.64; Si79 11.43 6.46 15.01; F92 9.68 8.65 14.24; F93 9.47 9.34 16.47; F96 7.53 7.99 14.99; C98 8.43 4.98 16.50; F99 8.41 7.33 17.05; F100 8.17 5.00 17.72; F101 7.58 5.34 15.68; F102 9.40 4.27 16.16", "the path's end": "O70 10.05 6.22 15.52; Si72 9.02 9.19 16.45; Si79 11.61 6.27 15.04; F92 9.34 8.85 14.95; F93 9.14 10.73 16.68; F96 7.59 8.69 16.82; C98 9.32 5.15 15.84; F99 10.05 8.48 17.38; F100 9.75 4.56 16.96; F101 8.06 5.50 15.99; F102 9.40 4.20 14.85"}, "notes_on_the_results": {"doubts": ["This is one patch of 1.5 nm² of one glass, whose sites differ from each other and from other patches'. It has strained small rings, and hollows about 5 Å deep. Its highest filled level lies at its back."]}, "run_times": ["search for the lowest product with the learned potential PET-MAD and D3(BJ), 2 runs (97 to 102 atoms): 332 to 598 s each on 16 vCPUs (AMD EPYC).", "relaxations with the learned potential PET-MAD and D3(BJ) (97 atoms): 411 s on 8 vCPUs (AMD EPYC).", "search for the step's paths with the learned potential PET-MAD and D3(BJ) (102 atoms): 2,497 s on 16 vCPUs (AMD EPYC).", "starts for a second search with the learned potential PET-MAD and D3(BJ) (102 atoms): 557 s on 8 vCPUs (AMD EPYC).", "searches for saddles and their ends with a learned potential, and not DFT (102 atoms): 58 s on one shared H100.", "single points on a second search's paths with the learned potential PET-MAD and D3(BJ) (102 atoms): 127 s on 4 vCPUs (AMD EPYC).", "first guesses at the step's saddles with the learned potential PET-MAD and D3(BJ) (102 atoms): 367 s on 16 vCPUs (Intel Xeon).", "relaxations with a learned potential, and not DFT (97 atoms): 17 s on one shared H100.", "checks of the proposed structures with the learned potential PET-MAD and D3(BJ) (102 atoms): 41 s on 8 vCPUs (AMD EPYC).", "single points of a molecule or a capped cluster in HSE06-D3(BJ), ωB97M-V, r²SCAN+rVV10, in a triple-zeta basis, in PySCF, 4 runs (5 to 9 atoms): 41 to 71 s each on 8 vCPUs (AMD EPYC, Intel Xeon).", "CCSD(T) of a molecule or a capped cluster in a triple-zeta basis, with MP2 in a quadruple-zeta one, in PySCF, 4 runs (5 to 9 atoms): 35 to 106 s each on 8 vCPUs (AMD EPYC, Intel Xeon).", "single points of a molecule or a capped cluster in HSE06-D3(BJ), ωB97M-V, r²SCAN+rVV10, in a triple-zeta basis, in PySCF, 3 runs (14 atoms): 112 to 122 s each on 16 vCPUs (AMD EPYC, Intel Xeon).", "CCSD(T) of a molecule or a capped cluster in a triple-zeta basis, with MP2 in a quadruple-zeta one, in PySCF, 3 runs (14 atoms): 1,467 to 2,236 s each on 16 vCPUs (AMD EPYC, Intel Xeon)."]}